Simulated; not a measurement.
{"formula": "ZrTi2Nb", "space_group": "Pmma", "property": "electric field gradients and quadrupole couplings", "method": {"name": "r²SCAN", "program": "dft", "known_error": "In our tests on 74 crystals, 83 quadrupole couplings of various elements lay typically 10% from the measured ones, and within 25% four times in five, though small ones can be far off."}, "notes": ["The gradients are for atoms at rest. Vzz is the tensor's principal value of largest size. A coupling is the size of eQVzz/h, for the isotope's tabulated quadrupole moment Q (Stone, IAEA, INDC(NDS)-0833, 2021)."], "caution": "Some of these results are doubtful; see the notes after them.", "values": {"sites": {"Zr": {"Vzz_1e21_V_per_m2": 3.14, "asymmetry": 0.2, "isotope": "91Zr", "quadrupole_coupling_size_MHz": 13.4, "highest_NQR_line_MHz": 3.98}, "Ti": {"Vzz_1e21_V_per_m2": -1.06, "asymmetry": 0.58, "isotope": "49Ti", "quadrupole_coupling_size_MHz": 6.32, "highest_NQR_line_MHz": 1.31}, "Nb": {"Vzz_1e21_V_per_m2": 9.56, "asymmetry": 0.11, "Vzz_axis": "along c (towards a neighbouring Zr)", "isotope": "93Nb", "quadrupole_coupling_size_MHz": 74.0, "highest_NQR_line_MHz": 12.3}}}, "structure": {"cell": {"a": 6.709, "b": 3.406, "c": 6.657}, "sites": [["Zr", "2e", 0.25, 0, 0.0029], ["Ti", "4j", 0.0293, 0.5, 0.7143], ["Nb", "2e", 0.25, 0, 0.4533]], "relaxed_in": "r²SCAN", "starting_structure": "a calculated one from the Alexandria database"}, "ground_state": {"method": "r²SCAN", "program": "dft", "energy_above_hull_meV_per_atom": 52, "magnetic_order": "none"}, "notes_on_the_results": {"notes": ["By Löwdin's projections, Nb's d orbitals hold 4.62 electrons, and dxy + dx²−y² − (dxz + dyz)/2 − dz² is +0.12, with z along the axis of Vzz. These counts move charge from anions to cations, so they compare only between sites with like neighbours, and to about 0.03 electron. A positive imbalance makes Vzz more positive, but uneven p orbitals, which aren't counted, often outweigh it.", "At Zr and Ti, a coarser mesh of k-points may change the gradient by up to a quarter, or by 0.04 × 10²¹ V/m² where it is small."]}, "run_times": {"this_property": ["r²SCAN single point with electric field gradients, 2 runs (8 atoms): 18 s (1,274 k-points) and 26 s (2,592 k-points) on 16 vCPUs (AMD EPYC).", "r²SCAN single point (8 atoms, 576 k-points): 29 s on 4 vCPUs (AMD EPYC).", "Together these used 14 vCPU-minutes."]}}